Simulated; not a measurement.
{"film": "amorphous In–Ga–Zn oxide (In:Ga:Zn = 1:2:1)", "defect": "an oxygen vacancy", "method": "Plane-wave PAW DFT in VASP 6.6.1, with the potentials In_d, Ga_d_GW, Zn, O and H, at 450 eV, in a periodic amorphous cell of about 72 metal atoms, made self-consistent at the one k-point (¼, ¼, ¼). Each run begins with a rough one in PBEsol, which in a charged cell gives a BRMIX warning, as it starts from neutral atoms. Every run is a single point at a structure that r²SCAN relaxed in our DFT code, in a cell that a learned potential had quenched. A defect's structure is a minimum from a search about one site. It needn't be the lowest there, nor its charge the stable one. The cell has one defect for about 100 O, and a uniform background cancels any charge. Its O are matched to the perfect film's by the least movement, which also names any vacant site, and a distance from the defect is from the nearest of that site and its H. r²SCAN and LAK are meta-GGAs, and HSE06 is a screened hybrid. A quadrupole coupling, as NMR sees it, is C_Q = eQV_zz/h, where V_zz is the largest principal value in size of the electric field gradient at the nucleus, with the atoms at rest and no spin. η is that tensor's asymmetry, from 0 to 1, and near 1 the sign of C_Q means little. Q is 2.85783 for ²H, −25.58 for ¹⁷O, 772 for ¹¹⁵In, 107 for ⁷¹Ga and 122 for ⁶⁷Zn, in mb (Pyykkö, Mol. Phys. 116, 1328, 2018), the last good to 8%. The cores are frozen, so their polarisation is left out. The atoms described are any H, any hydroxyl's O, the nearest metal to any H on metal and, where electrons are trapped, the nearby metal or pair of metals whose spheres gain most s electrons in r²SCAN. Beside an H, those must also match the metals that hold the electrons in our DFT code. If that leaves no O or no metal, the most changed one is added, which is that within 4 Å whose 1s level the defect moves most, up or down. In, Ga and Zn count as bonded to O within 2.65, 2.35 and 2.5 Å, and to H within 2.45, 2.2 and 2.25, and H to O within 1.3.", "film's_making": "The film is modelled by 8 cubic, periodic and stoichiometric cells of 171 atoms, with no surface and no hydrogen of their own. A learned potential cooled each from a melt, at 10 K/ps from 1,900 to 700 K, at no pressure. r²SCAN relaxed the cells to zero pressure, though a cube keeps a shear stress of about 1 GPa, and aged them: it put a vacancy (neutral, and +2) or a proton at each O, or a hydride beside each metal atom, relaxed, undid that and relaxed again, and kept any form that was over 0.04 eV lower with no O–O or metal–metal bond. A wider search can still find lower ones. A sputtered or ALD film isn't made so, and its structure may differ.", "known_errors": "Against PySCF's r²SCAN with all electrons in 11 small molecules, the gradients at In, Ga and Zn were on average 10 to 12% too small with the usual potentials, and 2 to 4% with semicore ones, which free the next s and p shells. With either they were about 4% too small at O, and 3% too large at H. In four cells of amorphous InGaZnO₄, semicore potentials raised In's by 10%, Ga's by 9% and Zn's by 4%. No value here is corrected for that. In five defects' cells with the usual potentials, a cutoff of 600 eV or four k-points moved an element's in r²SCAN by under 1% on average. No larger cell was tried, and no second code has repeated a film.", "lab_check": "Against seven measured couplings of Zn, Ga and O in crystalline oxides and hydroxides, r²SCAN's median miss was 20%, which misses our bar of 15%, LAK's 20% and HSE06's 18%. r²SCAN's were 20 to 26% too small at three Ga, 43% at the one Zn, and up to 17% too large at three O. With semicore potentials, which we tried afterwards, its median miss was 18%. We found none at In or H, or in a film.", "series": "Quadrupole couplings: oxygen vacancies in amorphous In–Ga–Zn oxide (In:Ga:Zn = 1:2:1)", "cell": {"name": "cell 2, site 126", "atoms_with_no_defect": "In18 Ga36 Zn18 O99", "side_Å": 12.88, "film's_density_g/cm³": 5.66}, "charge": "+2", "metals_about_the_vacant_site_in_the_perfect_film": "In3", "atoms_within_4_Å_of_the_defect_or_described_below,_by_their_numbers_in_this_cell,_xyz_in_Å": "the vacant site: 0.00 0.00 0.00; O 79: 1.47 -1.33 -0.96; In 12: -0.44 2.26 0.11; In 16: 2.42 0.49 -0.10; O 162: -2.14 -0.75 -1.43; In 11: -0.51 -2.13 -1.62; O 117: 1.41 2.11 -1.16; O 83: 1.32 2.59 1.23; O 109: -2.00 1.99 1.47; O 130: -1.60 2.34 -1.55; Ga 38: -2.16 0.84 -2.41; O 136: -0.45 -3.42 -0.05; O 84: 2.97 0.21 1.84; O 123: -1.15 -0.53 3.66; Ga 23: 3.08 -1.50 -1.94; O 125: 3.25 0.37 -2.18", "about_this_form": ["The perfect film here is a lower form of the cell, to which the search for this defect led."], "nuclei": [{"nucleus": "¹⁷O of atom 117", "is": "the most changed O within 4 Å", "neighbours_(and_how_many_O_each_metal_has)": "Zn at 1.98 Å (5 O), Ga at 2.01 Å (5 O), In at 2.18 Å (5 O), In at 2.25 Å (5 O)", "from_the_defect_Å": 2.79, "in_the_perfect_film": "Zn at 1.89 Å (4 O), Ga at 1.90 Å (5 O), In at 2.26 Å (6 O), In at 2.29 Å (6 O)", "moved_from_there_Å": 0.17, "in_the_perfect_film_in_r²SCAN": {"C_Q_MHz": 2.32, "η": 0.81}, "C_Q_MHz": {"r²SCAN": -1.73, "LAK": -1.75, "HSE06": -1.79}, "η": {"r²SCAN": 0.81, "LAK": 0.75, "HSE06": 0.77}}, {"nucleus": "¹¹⁵In of atom 12", "is": "the most changed metal within 4 Å", "neighbours": "O at 2.03, 2.08, 2.12, 2.12 and 2.25 Å; nearest metal Ga at 3.00 Å", "from_the_defect_Å": 2.3, "in_the_perfect_film": "O at 2.06, 2.08, 2.10, 2.23, 2.25 and 2.26 Å; nearest metal In at 3.00 Å", "moved_from_there_Å": 0.26, "in_the_perfect_film_in_r²SCAN": {"C_Q_MHz": 115, "η": 0.79}, "C_Q_MHz": {"r²SCAN": 314, "LAK": 308, "HSE06": 332}, "η": {"r²SCAN": 0.63, "LAK": 0.63, "HSE06": 0.64}}], "other_atoms_within_4_Å": {"columns": "the atom (and its neighbours), its distance from the defect in Å, C_Q in MHz in the perfect film in r²SCAN, the same here in r²SCAN, LAK and HSE06, and η here in r²SCAN", "rows": ["O 79 (In2Ga, was In3Ga) 2.20 -2.59 5.60 5.26 5.87 0.38", "In 16 (5 O, was 6 O) 2.47 -302 -330 -327 -351 0.26", "O 162 (InGaZn) 2.69 5.81 5.73 5.27 5.99 0.18", "In 11 (5 O) 2.72 147 -274 -272 -286 0.18", "O 83 (InGa2, was In2Ga2) 3.16 -2.66 3.31 3.13 3.42 0.40", "O 109 (In2Ga) 3.18 5.10 5.35 5.05 5.56 0.49", "O 130 (InGaZn) 3.23 4.88 5.40 5.00 5.63 0.47", "Ga 38 (4 O) 3.35 -12.2 10.3 10.2 10.9 0.97", "O 136 (In2Ga) 3.45 5.01 5.62 5.19 5.87 0.20", "O 84 (InGaZn) 3.50 5.26 4.61 4.34 4.78 0.80", "O 123 (Ga3) 3.87 6.21 5.78 5.34 5.99 0.34", "Ga 23 (4 O) 3.93 10.0 14.8 14.8 15.4 0.97", "O 125 (InGa2Zn, was InGa2) 3.94 5.32 -4.33 -4.12 -4.47 0.47"]}, "run_times": ["r²SCAN ground state, with core levels and field gradients, in VASP, 2 runs (170 to 171 atoms): 654 to 792 s each on 16 vCPUs (AMD EPYC).", "LAK ground state, with core levels and field gradients, in VASP (170 atoms): 951 s on 16 vCPUs (AMD EPYC).", "HSE06 ground state, with core levels and field gradients, in VASP (170 atoms): 3,001 s on 16 vCPUs (Intel Xeon)."]}